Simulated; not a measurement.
{"series": "CO* → C* + O* on RuAl(100)", "what_changes": "the layer that covers the face", "about": "These values are gathered from the members' own records, and the series may have further members that aren't given here. A pair of members is compared in the methods that have both. The methods disagree on it if two put it in opposite orders, each by more than any stated margin, and it's otherwise too close to tell if one is within that margin. Signs are counted likewise. A percentage is null where the mean size is within the margin. Agreement between methods doesn't show that they're right.", "quantities": [{"quantity": "the top above the free molecule, in eV", "methods_and_checks": ["Plane-wave PAW DFT. rev-vdW-DF2 made the structures and vibrations, from starts that learned potentials proposed, and r²SCAN+rVV10, optB88-vdW and RPBE are single points on those structures. optB88-vdW is close kin to rev-vdW-DF2, so their agreement shows little. RPBE has no dispersion, so it binds large fragments too weakly, to the slab and to each other. A star marks what is adsorbed. Energies are electronic, with no zero-point energy unless they say so. PET-MAD ran with D3 dispersion. A covered cell keeps its whole layer, and no barrier to getting through that is counted. Against 15 barriers of small molecules on Ru, Rh, Ir and NiAl, derived from measurements (three are those of functionals that match molecular beams, one of them RPBE), the mean absolute error was 0.41 eV (46% of the mean size) in rev-vdW-DF2, 0.50 (55%) in r²SCAN+rVV10, 0.35 (39%) in optB88-vdW and 0.16 (18%) in RPBE. On average rev-vdW-DF2 put the 7 from the gas 0.56 eV (77%) too low, the 5 splittings on the surface 0.29 eV (31%) too low and the 3 recombinations 0.28 eV (22%) too high. In rev-vdW-DF2, 29 differences between them of over 0.2 eV (0.87 on average) were 58% off, and 86% had the right sign. So rev-vdW-DF2 missed our pass mark (0.2 eV and 25%, with differences under 50% off and 85% right in sign). RPBE met it. Trends between faces are barely tested. No measured case had a halogen, a precursor or a large ligand, or was on Mo or a silicide. That check is of clean faces. Among spectators only two values were checked, water's binding among O on Ru and CO's barrier to burning among O on Rh (with 0.44 of a layer, against the measured 0.5), and the mean absolute error was 0.18 eV (20% of the mean size) in rev-vdW-DF2, 0.33 (37%) in r²SCAN+rVV10, 0.18 (21%) in optB88-vdW and 0.27 (30%) in RPBE. These are too few for a pass."], "members": [{"member": "none", "rev-vdW-DF2": -0.18, "r²SCAN+rVV10": 0.01, "optB88-vdW": -0.26, "RPBE": 0.41}, {"member": "CO*, 12 in the cell, or 11.2 a nm²", "note": "Its own record lists doubts.", "rev-vdW-DF2": 1.94, "r²SCAN+rVV10": 1.82, "optB88-vdW": 2.13, "RPBE": 3.37}], "agreement": {"margin": 0.05, "all methods but RPBE": {"on_each_member's_sign": {"agree": 1, "disagree": 0, "too_close_to_tell": 1}, "on_each_pair's_order": {"agree": 1, "disagree": 0}}, "all methods": {"on_each_member's_sign": {"agree": 1, "disagree": 1}, "on_each_pair's_order": {"agree": 1, "disagree": 0}}, "r²SCAN+rVV10 against rev-vdW-DF2": {"on_each_member's_sign": {"agree": 1, "disagree": 0, "too_close_to_tell": 1}, "on_each_pair's_order": {"agree": 1, "disagree": 0}, "mean_difference": 0.035, "mean_absolute_difference_as_percent_of_the_mean_size": 14.6, "mean_absolute_difference_in_changes_between_members_as_percent_of_their_mean_size": 14.6}, "optB88-vdW against rev-vdW-DF2": {"on_each_member's_sign": {"agree": 2, "disagree": 0}, "on_each_pair's_order": {"agree": 1, "disagree": 0}, "mean_difference": 0.055, "mean_absolute_difference_as_percent_of_the_mean_size": 12.7, "mean_absolute_difference_in_changes_between_members_as_percent_of_their_mean_size": 12.7}, "RPBE against rev-vdW-DF2": {"on_each_member's_sign": {"agree": 1, "disagree": 1}, "on_each_pair's_order": {"agree": 1, "disagree": 0}, "mean_difference": 1.01, "mean_absolute_difference_as_percent_of_the_mean_size": 95.3, "mean_absolute_difference_in_changes_between_members_as_percent_of_their_mean_size": 39.6}}}]}